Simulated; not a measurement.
{"formula": "Cu2CoTi3S8", "space_group": "R-3m", "property": "electric field gradients and quadrupole couplings", "method": {"name": "r²SCAN", "program": "dft", "known_error": "In our tests on 74 crystals, none a known magnet or with a U, 83 quadrupole couplings lay typically 10% from the measured ones, but small ones can be far off, and in four salts with nearly degenerate d orbitals Fe's Mössbauer splittings were mostly 1.6 to 3 times too large."}, "notes": ["The gradients are for atoms at rest. Vzz is the tensor's principal value of largest size. A coupling is the size of eQVzz/h, for the isotope's tabulated quadrupole moment Q (Stone, IAEA, INDC(NDS)-0833, 2021). A site's number counts its element's sites in the structure's order.", "The gradients are those of the magnetic state, whose order, uneven filling of the orbitals or slight distortion can give a site a gradient or an asymmetry that the structure's symmetry forbids. Where it makes a site's atoms differ, the largest is given. An NQR line leaves out the hyperfine field of that order, which would split it.", "The remaining notes are on the crystal's structure and ground state.", "Without a U, r²SCAN can turn an insulating sulfide or selenide with moments into a metal, as r²SCAN did GaV₄S₈ in our tests, though most such metals had no gap in HSE06 either.", "r²SCAN can give a metal moments that are too large, or that the real one lacks, and can choose the wrong order."], "caution": "Some of these results are doubtful; see the notes after them.", "values": {"sites": {"Cu": {"Vzz_1e21_V_per_m2": 2.06, "asymmetry": 0.0, "Vzz_axis": "along c (towards a neighbouring S)", "isotope": "63Cu", "quadrupole_coupling_size_MHz": 11.0, "highest_NQR_line_MHz": 5.48}, "Co": {"Vzz_1e21_V_per_m2": 0.55, "asymmetry": 0.0, "isotope": "59Co", "quadrupole_coupling_size_MHz": 5.55, "highest_NQR_line_MHz": 1.19}, "Ti": {"Vzz_1e21_V_per_m2": -1.58, "asymmetry": 0.61, "isotope": "49Ti", "quadrupole_coupling_size_MHz": 9.44, "highest_NQR_line_MHz": 1.94}, "S1": {"Vzz_1e21_V_per_m2": 1.65, "asymmetry": 0.0, "isotope": "33S", "quadrupole_coupling_size_MHz": 2.77, "highest_NQR_line_MHz": 1.39}, "S2": {"Vzz_1e21_V_per_m2": 4.5, "asymmetry": 0.59, "isotope": "33S", "quadrupole_coupling_size_MHz": 7.56, "highest_NQR_line_MHz": 3.99}}}, "structure": {"cell": {"a": 6.967, "c": 17.226}, "sites": [["Cu", "6c", 0, 0, 0.3764], ["Co", "3a", 0, 0, 0], ["Ti", "9d", 0.5, 0, 0.5], ["S", "6c", 0, 0, 0.2461], ["S", "18h", 0.1557, 0.8443, 0.0823]], "relaxed_in": "r²SCAN", "starting_structure": "a calculated one from the Materials Project"}, "ground_state": {"method": "r²SCAN", "program": "dft", "energy_above_hull_meV_per_atom": 25, "magnetic_order": "ferromagnetic"}, "notes_on_the_results": {"notes": ["By Löwdin's projections, Cu's d orbitals hold 9.70 electrons, and dxy + dx²−y² − (dxz + dyz)/2 − dz² is +0.02, with z along the axis of Vzz. These counts move charge from anions to cations, so they compare only between sites with like neighbours, and to about 0.03 electron. A positive imbalance makes Vzz more positive, but uneven p orbitals, which aren't counted, often outweigh it.", "At Co, Ti, S1 and S2, a coarser mesh of k-points may change the gradient by up to a quarter, or by 0.04 × 10²¹ V/m² where it is small."]}, "run_times": {"this_property": ["r²SCAN single point with electric field gradients, 2 runs (14 atoms, spin-polarised): 30 s (7×7×7 k-mesh) and 57 s (9×9×9 k-mesh) on 16 vCPUs (AMD EPYC).", "r²SCAN single point (14 atoms, 7×7×7 k-mesh, spin-polarised): 35 s on 16 vCPUs (AMD EPYC).", "Together these used 33 vCPU-minutes."]}}